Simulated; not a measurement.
{"formula": "TlCe(CO3)2", "space_group": "C2/c", "property": "orbital make-up of the electronic states", "method": {"name": "r²SCAN+U (U = 1 eV on Ce), with Löwdin's projections of the states", "program": "dft", "known_error": "We haven't tested it with a U on an f shell, and without a U another choice of orbitals often changes a share by 10 to 60% of itself, and typically moves a centre by 0.1 eV, or by 0.3 for an early metal's d and 0.7 for a metal's p."}, "notes": ["The DFT code projects the states on free atoms' orbitals, made orthogonal by Löwdin's method, and our own script averages over energy, so counts and shares are approximate.", "A shell's centre is the mean energy of the middle 80% of its filled states, over all its element's atoms, and its marks are the means around their 10% and 90% points. Its count includes its share of the bonds, so a formally empty shell has one too.", "What a shell has below the lowest energy that is counted, as in the 2s bands of N, O and F, is left out, so its count can be short.", "Energies are from the valence-band top, and states are counted down to −12 eV, or −17 for Tl 6s. A shell may have gaps between its marks, so its centre is a mean and needn't be a level. Weight in a distant band can pull a mark far out, and the centre too.", "The U lowers the filled states of the shell that it acts on and raises the empty ones, so these figures depend on its size.", "The shares of the highest filled and the lowest empty state are means over any states that are degenerate with them. Those within 0.3 eV can differ, since a flatter band nearby can outweigh that state.", "The rest of the states lies in shells that aren't named, such as most elements' outer s, or in no orbital, as between the atoms. Most metals' empty p shells aren't projected on, so their neighbours' counts and shares take in part of that weight.", "The d shell of Ce is wide enough to take in part of the neighbours' states, so its weight in the filled states can be too high.", "These states are calculated without spin–orbit coupling, which would split Ce 4f and Tl 6p.", "The remaining notes are on the crystal's structure and ground state.", "In our tests on UO₂, CeO₂ and CeF₃, the gap in r²SCAN+U was about 1 to 3 eV too narrow (against the measured gaps in Chen and Kaltsoyannis, J. Phys. Chem. C 126, 11426, 2022; Lukens et al., Chemical Science, 2023; and Itoh et al., Journal of Luminescence, 2009).", "r²SCAN+U can choose the wrong magnetic order, or give one to a crystal that really has none."], "caution": "The crystal's structure or ground state is in some doubt; see the notes after the results.", "values": {"filled_shells": {"Tl 6s": {"electrons_per_atom": 1.9, "centre_eV": -4.42, "lower_mark_eV": -6.4, "upper_mark_eV": -2.4}, "Tl 6p": {"electrons_per_atom": 0.4, "centre_eV": -5.1, "lower_mark_eV": -8.9, "upper_mark_eV": -3.3}, "Ce 5d": {"electrons_per_atom": 1.1, "centre_eV": -5.99, "lower_mark_eV": -9.6, "upper_mark_eV": -2.9}, "Ce 4f": {"electrons_per_atom": 1.2, "centre_eV": -0.24, "lower_mark_eV": -3.5, "upper_mark_eV": 0.0}, "C 2p": {"electrons_per_atom": 1.4, "centre_eV": -7.97, "lower_mark_eV": -8.5, "upper_mark_eV": -7.4}, "O 2p": {"electrons_per_atom": 4.7, "centre_eV": -5.08, "lower_mark_eV": -8.9, "upper_mark_eV": -2.6}}, "shares_within_0.3_eV_of_the_valence_band_top_percent": {"Ce 4f": 99, "O 2p": 1}, "shares_within_0.3_eV_of_the_conduction_band_bottom_percent": {"Ce 4f": 96, "O 2p": 2, "C 2p": 1, "Ce 5d": 1, "the rest": 1}, "shares_of_the_highest_filled_state_percent": {"Ce 4f": 99, "O 2p": 1}, "shares_of_the_lowest_empty_state_percent": {"Ce 4f": 93, "C 2p": 3, "Tl 6p": 2, "O 2p": 1, "Ce 5d": 1, "the rest": 1}, "other_spins_edge_below_the_valence_band_top_eV": 2.06, "other_spins_edge_above_the_conduction_band_bottom_eV": 0.72, "top_and_bottom_have_opposite_spins": false}, "structure": {"cell": {"a": 8.986, "b": 9.786, "c": 7.208, "beta": 111.88}, "sites": [["Tl", "4e", 0, 0.1174, 0.25], ["Ce", "4e", 0, 0.6068, 0.25], ["C", "8f", 0.2314, 0.3835, 0.2609], ["O", "8f", 0.0915, 0.3851, 0.1153], ["O", "8f", 0.1716, 0.2146, 0.7192], ["O", "8f", 0.2356, 0.0158, 0.6161]], "relaxed_in": "r²SCAN+U (U = 1 eV on Ce)", "starting_structure": "a calculated one from the Alexandria database"}, "ground_state": {"method": "r²SCAN+U", "program": "dft", "energy_above_hull_meV_per_atom": 0, "magnetic_order": "ferromagnetic", "kind_of_order_is_decided_in_this_method": false}, "notes_on_the_results": {"notes": ["The remaining notes are on the crystal's structure and ground state.", "The magnetic order is undecided, since the lowest states are too close to rank with confidence.", "The electrons with a U may settle in several states, and this is the lowest that a search found in this cell."]}, "run_times": {"this_property": ["r²SCAN+U single point with density of states (20 atoms, 4×4×4 k-mesh, 9×9×9 k-mesh for the density of states, spin-polarised): 93 s on 16 vCPUs (Intel Xeon)."]}}